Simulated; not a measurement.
{"formula": "Pr2Te4O11", "space_group": "C2/c", "property": "the gap and the moments in a hybrid functional", "method": {"name": "a hybrid functional, starting from the crystal as relaxed in r²SCAN", "program": "dft", "settings": {"hybrid": "r2SCAN0"}, "run_in": "r²SCAN0", "as_run": ["The DFT code calculated the crystal as relaxed in r²SCAN, with no atom moved, in r²SCAN0, which has 25% exact exchange at every range, with the rest of exchange and correlation from r²SCAN."], "in_general": "Bands and any moments are made self-consistent in the hybrid from the ground state's magnetic order, with atoms held and without spin–orbit coupling. The less a crystal screens, the more exact exchange it needs. In our tests against 125 nonmagnetic solids' measured gaps, HSE06 was mostly nearer where PBE0 gave under 5 eV, which averaged 0.5 too wide. PBE0 was nearer above. Beyond 6.5 eV both fell short. The DFT code gives the levels and the moments, and our own scripts find the band edges among them.", "caveats": ["The 4f electrons of Pr are held in the core, so these bands lack their levels, some of which may really lie inside a gap.", "Our PAW files hold the 4f electrons of Pr in the core, as those of a trivalent ion, so its 4f moments and levels are left out unless a method treats that shell by name."]}, "notes": ["The DFT code calculated the crystal as relaxed in r²SCAN, with no atom moved, in r²SCAN0, which has 25% exact exchange at every range, with the rest of exchange and correlation from r²SCAN.", "The 4f electrons of Pr are held in the core, so these bands lack their levels, some of which may really lie inside a gap."], "structure": {"cell": {"a": 12.756, "b": 5.283, "c": 16.475, "beta": 105.44}, "sites": [["Pr", "8f", 0.1178, 0.2449, 0.0375], ["Te", "8f", 0.1184, 0.2261, 0.7011], ["Te", "8f", 0.1319, 0.2205, 0.3727], ["O", "4e", 0, 0.6522, 0.25], ["O", "8f", 0.0255, 0.0953, 0.6008], ["O", "8f", 0.0734, 0.3765, 0.4531], ["O", "8f", 0.1456, 0.45, 0.1716], ["O", "8f", 0.2073, 0.0389, 0.9421], ["O", "8f", 0.2515, 0.4312, 0.3727]], "relaxed_in": "r²SCAN", "starting_structure": "a measured one from the Crystallography Open Database"}, "values": {"band_gap_by_r²SCAN0_in_eV": 5.68}, "notes_on_the_results": {"notes": ["Band gap (r²SCAN0): 5.68 eV, indirect, from Γ to a point near k = (0, 0.4, 0). The least direct gap is 5.86 eV, at a point near k = (1, 0.34, 0). r²SCAN's own gap is 3.84 eV, from Γ to a point near k = (0, 0.57, 0), and its least direct gap is 4.04 eV. Here k is in the reciprocal axes of the conventional cell."]}, "run_times": {"this_calculation": ["r²SCAN0 single point with band energies (34 atoms, 15 k-points, bands at 10 k-points): 10 min on 16 vCPUs (Intel Xeon)."]}}